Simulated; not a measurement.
{"formula": "Tm3FeSi3", "space_group": "C2/m", "property": "altermagnetism and spin splitting", "method": {"name": "r²SCAN", "program": "our DFT code", "known_error": "Its classing of a given order agreed with a second analysis for all 137 antiferromagnets in our tests, so it is as sure as the calculated order and structure."}, "notes": ["In the calculated order, spins are opposed in half of the Fe–Fe pairs at 3.15 Å and in all at 4.13 Å. The real crystal's pattern can be another.", "The class leaves out the moments of the 4f electrons that are held in the core, and so holds only while those have no order of their own.", "The remaining notes are on the crystal's structure and ground state.", "Tm is calculated as trivalent, with its 4f electrons held in the core, so their moment and levels are left out. Its PAW file is pslibrary's, regenerated with an added f projector that was set by agreement with VASP.", "r²SCAN puts the magnetic metals Cr, Fe and Co too low in energy beside many of their compounds, so one that has been made can seem unstable, most of all where that element is among its competing phases.", "r²SCAN can give a metal moments that are too large, or that the real one lacks, and can choose the wrong order."], "caution": "The crystal's structure or ground state is in some doubt; see the notes after the results.", "values": {"is_altermagnet_without_4f_moments": false, "largest_spin_moment_within_a_sphere_without_4f_moments_μB": 2.21}, "structure": {"cell": {"a": 10.324, "b": 4.131, "c": 13.37, "beta": 110.77}, "sites": [["Tm", "4i", 0.0256, 0, 0.3786], ["Tm", "4i", 0.1015, 0, 0.9208], ["Tm", "4i", 0.2474, 0, 0.2277], ["Fe", "4i", 0.2547, 0, 0.5901], ["Si", "4i", 0.362, 0, 0.4566], ["Si", "4i", 0.3856, 0, 0.9247], ["Si", "4i", 0.451, 0, 0.7625]], "relaxed_in": "r²SCAN", "starting_structure": "a calculated one from the Materials Project"}, "ground_state": {"method": "r²SCAN", "program": "our DFT code", "energy_above_hull_meV_per_atom": 2, "magnetic_order_without_4f_moments": "antiferromagnetic"}, "notes_on_the_results": {"notes": ["It isn't an altermagnet, since a translation takes one spin's atoms to the other's, which makes the two spins' bands the same at every k-point. None of the orders that were searched is one.", "The remaining notes are on the crystal's structure and ground state.", "In its magnetic order, a distortion shifts atoms by up to 0.02 Å, which is averaged out in the structure that is given."]}}